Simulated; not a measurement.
{"formula": "TmPO4", "space_group": "I4_1/amd", "property": "relaxed structure and ground state", "method": {"name": "PBE+D3", "program": "our DFT code", "in_general": "The crystal is relaxed with density functional theory in our DFT code, a plane-wave PAW code, using PBE+D3, with spin. That is PBE, a GGA functional, with the D3(BJ) correction for dispersion forces. DFT starts from a learned potential's guess (PET-MAD or PET-OMat) where that lies near the starting structure, and from the starting structure too where the guess goes far. A few collinear magnetic orders are tried wherever a moment survives, and the relaxation keeps the starting symmetry unless such an order lowers it. All this is at 0 K, for perfectly ordered crystals, without zero-point energy, spin–orbit coupling or a Hubbard U.", "caveats": ["Holding 4f in the core can leave false steps in formation energy against La and Lu, which keep it in the valence. We haven't measured them in PBE+D3. A frozen 4f shell overstates the lanthanides' contraction. In our r²SCAN tests against measured cells, insulators' volumes were typically 2% too large with Pr or Nd and 1 to 2% too small with Dy to Tm, against 0.5% too large with Y, La or Lu.", "Our PAW files hold the 4f electrons of Tm in the core, as those of a trivalent ion, so its 4f moments and levels are left out unless a method treats that shell by name."]}, "notes": ["Tm is calculated as trivalent, with its 4f electrons held in the core, so their moment and levels are left out. Its PAW file is pslibrary's, regenerated by Quantum ESPRESSO 7.5's atomic code with an added f projector that was set by agreement with VASP.", "Holding 4f in the core can leave false steps in formation energy against La and Lu, which keep it in the valence. We haven't measured them in PBE+D3. A frozen 4f shell overstates the lanthanides' contraction. In our r²SCAN tests against measured cells, insulators' volumes were typically 2% too large with Pr or Nd and 1 to 2% too small with Dy to Tm, against 0.5% too large with Y, La or Lu."], "structure": {"origin_choice": 2, "cell": {"a": 6.827, "c": 5.974}, "sites": [["Tm", "4a", 0, 0.75, 0.125], ["P", "4b", 0, 0.25, 0.375], ["O", "16h", 0, 0.073, 0.2121]], "relaxed_in": "PBE+D3", "starting_structure": "a measured one from the Crystallography Open Database", "before_relaxation": {"space_group": "I4_1/amd", "origin_choice": 2, "cell": {"a": 6.829, "c": 5.98}, "sites": [["Tm", "4a", 0, 0.75, 0.125], ["P", "4b", 0, 0.25, 0.375], ["O", "16h", 0, 0.072, 0.213]]}}, "values": {"volume_Å3_per_atom": 11.6, "density_g_per_cm3": 6.29, "formation_energy_eV_per_atom": -3.113, "band_gap_eV": 6.11, "least_direct_gap_eV": 6.11, "magnetic_order_without_4f_moments": "none"}, "measured": ["Measured at an unlisted temperature: a = 6.829 Å and c = 5.980 Å (Ni et al., American Mineralogist 80, 21, 1995; COD 9001659). The relaxed volume is 0.2% smaller. In the measured cell, the relaxed fractional coordinates put every atom within 0.01 Å of its measured place."], "notes_on_the_results": {"notes": ["Relaxed TmPO₄: space group I4_1/amd, 12 atoms in the primitive cell, 11.60 Å³ per atom, 6.29 g/cm³", "Neighbours: Tm has 8 O (4 at 2.27 and 4 at 2.35 Å) [distorted TmO₈ triangular dodecahedron]. P has 4 O at 1.55 Å. O has 1 P at 1.55 Å and 2 Tm at 2.27 and 2.35 Å. The shortest Tm–Tm distance is 3.73 Å.", "Formation energy: −3.113 eV per atom, from hcp Tm (space group P6_3/mmc), black P (space group Cmce; measured enthalpies start from red P or else from white P, which lies higher) and O₂ molecules.", "Magnetism: no moments survive from a start with parallel spins. Tm's 4f moment is left out, since its 4f electrons are held in the core.", "Band gap (PBE+D3): 6.11 eV, direct, at Γ."]}, "run_times": {"this_calculation": ["Our DFT code, PBE+D3 single point, 2 runs (12 atoms): 3 s (256 k-points) and 5 s (4×4×4 k-mesh, spin-polarised) on 4 vCPUs (AMD EPYC).", "Our DFT code, PBE+D3 relaxation (12 atoms, 4×4×4 k-mesh, 8 steps): 13 s on 4 vCPUs (AMD EPYC).", "Our DFT code, PBE+D3 single point with band energies, 2 runs (12 atoms, 4×4×4 k-mesh): 2 s (bands at 3 k-points) and 3 s (bands at 50 k-points) on 4 vCPUs (AMD EPYC).", "s-dftd3, D3 dispersion energies at several volumes (12 atoms): 1 s on 4 vCPUs (Intel Xeon).", "Together these used 1.8 vCPU-minutes."]}}